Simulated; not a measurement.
{"formula": "RuO2F", "space_group": "Pnna", "property": "phonon spectrum", "method": {"name": "harmonic phonons by finite displacements in r²SCAN", "program": "The DFT code for the forces and phonopy 4.13 for the interpolation, with our own scripts for the force constants and sums", "known_error": "In our tests of r²SCAN on magnetic insulators, mostly with a U, the highest optical frequency at Γ, without any longitudinal shift, was typically 1% from the measured one and at worst 35% (17 crystals), and the entropy, which lacks the spins' part, up to 22% too low (4)."}, "notes": ["The force constants are from frozen waves at 8 distinct wavevectors, on a superlattice that is at least 9 Å across.", "The LO–TO splitting is from Born charges and ε∞ found by perturbation theory with PBEsol+U, on the crystal as relaxed in PBEsol+U, with a U of 3.5 eV on Ru, so the longitudinal modes and the highest frequency are less sure than the rest.", "The sums over the modes are given whether or not the crystal survives to each temperature, and leave out anharmonicity, thermal expansion and the spins' part.", "An instability between the calculated wavevectors could be missed, as could a weak one to a uniform strain.", "The Debye temperature is that of a Debye spectrum with the same mean frequency, and can lie far from the usual one, which rests on the sound waves.", "The dispersion's lines are in the reciprocal axes of the conventional cell, and run from Γ up to the wave that doubles the primitive cell. A point with * is interpolated, which is least sure for the lowest branches, and can make a real mode imaginary. At ζ = 0 the longitudinal modes have their shift for that direction. On a superlattice under 10 Å across, a low mode with * can be off by half or more, as one was in our test of HfVGe. Here the interpolation may well make the lowest modes too soft.", "A negative frequency is an imaginary one.", "Wavevectors q are in the reciprocal axes of the conventional cell.", "The remaining notes are on the crystal's structure and ground state.", "r²SCAN can choose the wrong magnetic order, or give one to a crystal that really has none."], "caution": "Some of these results are doubtful; see the notes after them.", "structure": {"cell": {"a": 5.279, "b": 4.712, "c": 8.574}, "sites": [["Ru", "4c", 0.25, 0, 0.0744], ["O", "8e", 0.0616, 0.2088, 0.9339], ["F", "4d", 0.1146, 0.25, 0.25]], "relaxed_in": "r²SCAN", "starting_structure": "a calculated one from the Alexandria database"}, "values": {"has_imaginary_modes": false, "highest_frequency_cm-1": 696, "optical_frequencies_at_gamma_cm-1": [41, 59, 115, 136, 140, 154, 169, 178, 220, 222, 236, 239, 240, 244, 250, 251, 287, 299, 303, 315, 328, 340, 350, 370, 388, 430, 445, 461, 468, 473, 492, 513, 544, 551, 554, 573, 576, 576, 587, 654, 663, 667, 668, 681, 694], "frequencies_at_zone_boundary_cm-1": {"q = (0, 0, 1/2)": [41, 41, 45, 45, 90, 90, 120, 120, 156, 156, 216, 216, 216, 216, 242, 242, 246, 246, 287, 287, 299, 299, 301, 301, 364, 364, 376, 376, 439, 439, 467, 467, 505, 505, 526, 526, 571, 571, 581, 581, 584, 584, 661, 661, 665, 665, 692, 692], "q = (0, 1/2, 1/2)": [47, 47, 59, 59, 112, 112, 126, 126, 148, 148, 194, 194, 208, 208, 252, 252, 260, 260, 278, 278, 291, 291, 305, 305, 368, 368, 375, 375, 452, 452, 470, 470, 482, 482, 525, 525, 546, 546, 573, 573, 608, 608, 653, 653, 665, 665, 685, 685], "q = (0, 1/2, 0)": [49, 49, 84, 84, 86, 86, 127, 127, 158, 158, 170, 170, 235, 235, 252, 252, 256, 256, 267, 267, 291, 291, 318, 318, 355, 355, 382, 382, 445, 445, 462, 462, 509, 509, 510, 510, 547, 547, 573, 573, 614, 614, 654, 654, 664, 664, 685, 685], "q = (1/2, 0, 1/2)": [58, 58, 60, 60, 132, 132, 145, 145, 168, 168, 213, 213, 237, 237, 251, 251, 257, 257, 271, 271, 287, 287, 296, 296, 336, 336, 350, 350, 442, 442, 459, 459, 525, 525, 538, 538, 559, 559, 563, 563, 658, 658, 663, 663, 684, 684, 685, 685], "q = (1/2, 0, 0)": [60, 60, 82, 82, 130, 130, 130, 130, 158, 158, 230, 230, 230, 230, 253, 253, 253, 253, 273, 273, 290, 290, 309, 309, 315, 315, 358, 358, 438, 438, 461, 461, 527, 527, 537, 537, 558, 558, 564, 564, 657, 657, 666, 666, 673, 673, 694, 694], "q = (1/2, 1/2, 0)": [82, 82, 82, 82, 131, 131, 131, 131, 189, 189, 189, 189, 241, 241, 241, 241, 262, 262, 262, 262, 294, 294, 294, 294, 349, 349, 349, 349, 449, 449, 449, 449, 531, 531, 531, 531, 569, 569, 569, 569, 655, 655, 655, 655, 677, 677, 677, 677], "q = (1/2, 1/2, 1/2)": [92, 92, 100, 100, 108, 108, 139, 139, 174, 174, 195, 195, 235, 235, 248, 248, 255, 255, 268, 268, 290, 290, 309, 309, 326, 326, 362, 362, 441, 441, 457, 457, 531, 531, 531, 531, 567, 567, 571, 571, 650, 650, 658, 658, 674, 674, 681, 681]}, "dispersion_cm-1": {"(ζ, 0, 0)": {"ζ = 0": [0, 0, 0, 41, 59, 115, 136, 140, 154, 169, 178, 222, 231, 236, 239, 240, 244, 250, 251, 287, 299, 303, 315, 339, 340, 350, 370, 388, 430, 445, 461, 473, 492, 513, 544, 551, 554, 573, 576, 576, 580, 654, 663, 667, 668, 677, 681, 694], "ζ = 1/4*": [-25, 36, 60, 93, 113, 130, 135, 136, 139, 174, 180, 224, 230, 234, 235, 243, 245, 258, 275, 291, 294, 296, 313, 322, 324, 348, 350, 375, 423, 442, 460, 463, 502, 515, 547, 554, 559, 565, 574, 581, 636, 656, 661, 667, 668, 681, 684, 695], "ζ = 1/2": [60, 60, 82, 82, 130, 130, 130, 130, 158, 158, 230, 230, 230, 230, 253, 253, 253, 253, 273, 273, 290, 290, 309, 309, 315, 315, 358, 358, 438, 438, 461, 461, 527, 527, 537, 537, 558, 558, 564, 564, 657, 657, 666, 666, 673, 673, 694, 694]}, "(0, ζ, 0)": {"ζ = 0": [0, 0, 0, 41, 59, 115, 136, 140, 154, 169, 178, 220, 222, 236, 239, 240, 250, 251, 263, 287, 299, 303, 315, 328, 340, 350, 370, 388, 430, 458, 461, 468, 488, 492, 513, 544, 551, 554, 573, 576, 587, 621, 654, 663, 667, 668, 681, 694], "ζ = 1/4*": [29, 44, 49, 58, 74, 108, 118, 144, 160, 163, 173, 196, 225, 238, 245, 248, 250, 254, 262, 281, 295, 298, 314, 325, 347, 352, 375, 386, 435, 455, 459, 466, 492, 499, 513, 537, 545, 551, 573, 574, 597, 621, 653, 663, 663, 666, 682, 690], "ζ = 1/2": [49, 49, 84, 84, 86, 86, 127, 127, 158, 158, 170, 170, 235, 235, 252, 252, 256, 256, 267, 267, 291, 291, 318, 318, 355, 355, 382, 382, 445, 445, 462, 462, 509, 509, 510, 510, 547, 547, 573, 573, 614, 614, 654, 654, 664, 664, 685, 685]}, "(0, 0, ζ)": {"ζ = 0": [0, 0, 0, 41, 59, 115, 136, 140, 154, 169, 178, 220, 222, 237, 239, 240, 244, 250, 251, 287, 299, 303, 315, 328, 350, 355, 370, 388, 430, 445, 468, 473, 492, 513, 515, 551, 554, 573, 576, 576, 587, 593, 654, 663, 667, 668, 691, 694], "ζ = 1/4*": [23, 24, 45, 46, 56, 113, 129, 134, 143, 165, 196, 218, 219, 229, 240, 242, 242, 250, 264, 290, 300, 302, 310, 312, 359, 362, 368, 385, 433, 444, 468, 470, 497, 511, 518, 538, 565, 573, 578, 578, 585, 590, 657, 664, 666, 666, 691, 693], "ζ = 1/2": [41, 41, 45, 45, 90, 90, 120, 120, 156, 156, 216, 216, 216, 216, 242, 242, 246, 246, 287, 287, 299, 299, 301, 301, 364, 364, 376, 376, 439, 439, 467, 467, 505, 505, 526, 526, 571, 571, 581, 581, 584, 584, 661, 661, 665, 665, 692, 692]}}, "density_of_states": {"bin_width_cm-1": 40, "percent_of_modes": [1, 6, 5, 7, 4, 7, 11, 9, 6, 3, 2, 6, 4, 7, 7, 2, 10, 4]}, "mean_frequency_cm-1": 366, "mean_frequency_by_element_cm-1": {"Ru": 250, "O": 456, "F": 303}, "debye_temperature_of_the_mean_frequency_K": 703, "widest_gap_cm-1": 35, "branch_groups": [{"branches": 28, "range_cm-1": [0, 388], "kinetic_energy_percent": {"Ru": 36, "O": 34, "F": 30}}, {"branches": 4, "range_cm-1": [423, 473], "kinetic_energy_percent": {"F": 69, "O": 24}}, {"branches": 16, "range_cm-1": [482, 696], "kinetic_energy_percent": {"O": 84, "Ru": 11}}], "zero_point_energy_meV_per_atom": 68.1, "vibrational_free_energy_meV_per_atom": {"50 K": 68, "100 K": 66, "200 K": 57, "298 K": 41, "600 K": -45, "1000 K": -214}, "vibrational_entropy_J_per_K_mol_atoms": {"50 K": 1.6, "100 K": 5.0, "200 K": 12.6, "298 K": 19.3, "600 K": 34.2, "1000 K": 46.3}, "isochoric_heat_capacity_J_per_K_mol_atoms": {"50 K": 2.9, "100 K": 7.4, "200 K": 14.7, "298 K": 18.8, "600 K": 23.0, "1000 K": 24.2}, "isochoric_specific_heat_at_298_K_J_per_g_K": 0.495, "mean_on_site_force_constant_N_per_m": {"Ru": 564, "O": 229, "F": 124}, "rms_displacement_along_one_axis_at_298_K_Å": null, "rms_displacement_along_one_axis_at_0_K_Å": null, "rms_displacement_by_axis_at_298_K_Å": null}, "ground_state": {"method": "r²SCAN", "program": "dft", "energy_above_hull_meV_per_atom": 67, "magnetic_order": "antiferromagnetic"}, "notes_on_the_results": {"notes": ["No mode is imaginary at the wavevectors that were calculated. Between them the interpolation dips to 29i cm⁻¹ in a few modes, which is probably its own error. Calculated directly at q = (1/5, 0, 0), where it gave 29i, the lowest mode is 22 cm⁻¹.", "The optical frequencies at Γ are without the shift of the longitudinal modes, which takes none above the highest.", "The zone's boundary is listed only where a wave doubles the cell. The softest mode there has 58% of its kinetic energy on Ru, 26% on F and 16% on O, and moves the atoms mostly along b. F moves furthest.", "The displacements are unsettled and may be far off, and the sums at 50 to 200 K are less sure than the rest, since they rest on the longest waves, which the interpolation makes too soft.", "The forces are those of its calculated antiferromagnetic order at 0 K.", "The remaining notes are on the crystal's structure and ground state.", "Without a U, the gap in r²SCAN of a compound with moments on an open d shell can be several times too narrow.", "The ground state leaves out spin–orbit coupling, which is strong on Ru, and can change or remove the moments, and with them the order and any gap."]}, "run_times": {"this_property": ["r²SCAN single point, 2 runs (16 atoms, spin-polarised): 78 s (120 k-points) and 80 s (128 k-points) on 4 vCPUs (Intel Xeon).", "r²SCAN single point, 65 runs (spin-polarised): from 25 s (16 atoms, 128 k-points) to 4.4 min (80 atoms, 24 k-points) on 16 vCPUs (Intel Xeon), summing to 96 min.", "PBEsol+U single point, 2 runs (16 atoms, spin-polarised): 16 s (48 k-points) and 50 s (180 k-points) on 4 vCPUs (Intel Xeon).", "PBEsol+U relaxation (16 atoms, 48 k-points, spin-polarised, 6 steps): 39 s on 4 vCPUs (Intel Xeon).", "PBEsol+U single point with band energies, 2 runs (16 atoms, 180 k-points, spin-polarised): 24 s (bands at 47 k-points) and 26 s (bands at 88 k-points) on 16 vCPUs (Intel Xeon).", "PBEsol+U single point with band energies, 2 runs (16 atoms, 180 k-points, bands at 15 k-points, spin-polarised): 47 to 70 s each on 4 vCPUs (Intel Xeon).", "PBEsol+U DFPT permittivity and Born charges with their ground state (16 atoms, 108 k-points, further k-points of its own for the field's response, spin-polarised): 1.8 min on 16 vCPUs (Intel Xeon).", "phonopy, phonon spectrum and thermal properties from given force constants (16 atoms): 8 s on 4 vCPUs (Intel Xeon).", "phonopy, phonon density of states from given force constants (16 atoms): 2 s on 4 vCPUs (AMD EPYC).", "phonopy, phonon dispersion from given force constants (16 atoms): 3 s on 4 vCPUs (Intel Xeon).", "Together these used 27 vCPU-hours."]}}